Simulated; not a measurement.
{"material": "amorphous SiO₂/largely crystalline HfO₂ with an oxide layer of 75% Lu and 25% P", "family": "dipole layers between amorphous silica and largely crystalline hafnia", "design": {"dopant": "Lu", "codopant": "P", "share": 25}, "added_cations_1e14_per_cm2": {"Lu": 5.44, "P": 1.81}, "method": "Learned potentials made this structure. NEP89 quenched the two films, and PET-MAD relaxed them, and then, with every mass set to 25 u, melted the middle of the stack at 5000 K, held it at 3200 K for 4.5 ps, cooled it to 1400 K in 9 ps and then to 100 K, and relaxed it. r²SCAN at 500 eV (PAW, Γ point, dipole correction) then relaxed it for up to 12 steps, towards 0.12 eV/Å. Atoms tagged 0 stayed where the potentials put them, and those tagged 2 moved as one body. The undoped stacks' and crystalline oxides' values were calculated beforehand in the DFT code, with the same PAW files. A threshold shift is the vacuum step of a blank, which is the same stack with a layer of HfO₂, less this stack's. In trials with P alone, no chain of bonds joined the silica to the hafnia in 3 of 16 cells. The shift of such a cell is that of two separate faces with the oxide between them, and not of a bonded gate stack.", "check_against_measurements": "This method missed its check: for six elements, differences between mean shifts were 0.32 V off, where 0.25 was allowed and predicting no change gives 0.44. That supports a large change's direction, and not its size. The other quantities are unchecked. No measured shift was compared for Lu. No measured shift was compared for P.", "limits": "There is no silicon channel, gate metal or fixed charge, and the layer was put at the interface by hand. The potentials have no explicit long-range electrostatics. PET-MAD's energies favour large dipoles more than r²SCAN's do, so it probably exaggerates differences between layers. The slab's free faces can set its gap. The melt's height is fixed by an assumed volume for each oxide, which the added thickness mostly repeats.", "note": "This is one small glass. Its step scatters from glass to glass by 0.6 to 1.2 V, depending on the layer, so only the mean of many is a prediction. A state's shares are as the DFT code divides it among the atoms, and another division would give other shares.", "zero_of_the_shifts": "The blank only adds HfO₂ to HfO₂, which should shift nothing, yet its vacuum step lies 0.26 ± 0.05 V from that of the stack with no layer, for an unknown cause. So the zero of these shifts is unsure by about that much, and those from the blank were mostly more negative than the measured ones.", "threshold_shift_of_all_cells_V": {"mean": -0.301, "standard_error": 0.088, "cells": 125, "mean_from_the_stack_with_no_layer": -0.046}, "r2SCAN": {"vacuum_step_hafnia_less_silica_eV": -0.987, "slab_gap_eV": 4.261, "highest_filled_state_shares": {"O": 0.92, "Si": 0.0, "Hf": 0.04, "Lu": 0.03, "P": 0.01}, "lowest_empty_state_shares": {"O": 0.39, "Si": 0.0, "Hf": 0.61, "Lu": 0.0, "P": 0.0}, "threshold_shift_V": -0.029, "largest_force_left_eV_per_angstrom": 0.116, "dopants": {"Lu": {"effective_coordination_number": 5.08, "oxygen_bond_angstrom": 2.196, "share_of_its_oxygens_on_Si": 0.61, "share_of_its_oxygens_on_Hf": 0.39}, "P": {"effective_coordination_number": 3.95, "oxygen_bond_angstrom": 1.532, "share_of_its_oxygens_on_Si": 0.25, "share_of_its_oxygens_on_Hf": 0.38}}, "Si_O_Si_bridges": 39, "oxygens_on_one_Si": 18, "O_O_bonds": 0}, "structure_from_the_learned_potentials": {"cell_angstrom": [10.5, 10.5, 29.0], "elements": "O Si O O O Si Si Si Si O O Si O O O O Si O O O O O O Si O Si O O O O O Si O O O O Si O O Si O O Si O Si Si O O O Si Si Si Si O Si Si O Si O O O Si Si O O O O O O O O O O Hf O O O Hf Hf Hf O O O Hf O O O O Hf Hf Hf Hf O Hf Hf O O O O O Hf Hf O O O Hf Hf Hf O O O O O O O Hf O O O O O O O Hf O O Hf Hf Hf O O Hf O O O O Hf O O O O O O Hf Lu O O Lu O O O O P O Lu O Lu O O O O O Lu P Lu O", "tags": "1001110111111100000110001101011101111010101110000101000111010000011100012222111221212111111121221122212122212222111211122112121221112211221122121111111111111111111111", "positions_angstrom": [[3.006, 10.176, 9.683], [4.524, 10.298, 5.682], [1.972, 4.996, 6.228], [0.794, 8.629, 9.953], [4.428, 2.83, 9.966], [1.055, 4.502, 11.763], [3.104, 3.962, 6.798], [9.22, 9.839, 13.819], [5.55, 9.069, 11.241], [9.359, 6.506, 10.058], [5.102, 10.08, 12.425], [1.873, 9.602, 10.703], [10.454, 4.8, 12.934], [8.265, 3.978, 10.855], [4.598, 0.019, 7.32], [3.506, 0.895, 5.019], [0.924, 6.164, 6.693], [7.426, 4.479, 6.075], [9.435, 8.549, 8.392], [0.652, 2.831, 14.57], [9.291, 9.771, 12.144], [1.912, 10.171, 6.624], [0.801, 6.593, 8.262], [9.848, 1.529, 6.026], [9.069, 4.373, 15.202], [4.502, 5.223, 14.667], [3.828, 8.836, 5.458], [7.204, 9.112, 11.271], [4.62, 3.964, 6.131], [1.354, 0.298, 11.579], [4.948, 5.271, 10.458], [10.389, 7.548, 9.19], [3.237, 8.404, 7.976], [6.27, 3.303, 12.457], [4.6, 5.379, 12.989], [2.063, 7.298, 13.916], [4.432, 0.222, 13.782], [7.57, 10.186, 7.275], [7.584, 1.365, 11.439], [2.565, 8.672, 6.502], [1.999, 3.258, 12.059], [9.697, 3.078, 6.433], [7.714, 2.911, 11.989], [5.02, 7.609, 11.59], [5.5, 6.071, 11.786], [2.15, 1.126, 5.902], [9.974, 0.565, 7.339], [9.91, 5.659, 6.309], [6.497, 2.114, 6.662], [4.694, 4.198, 9.206], [7.138, 0.727, 6.092], [8.212, 10.452, 11.132], [8.919, 4.444, 6.781], [8.658, 4.427, 8.4], [4.135, 9.626, 8.605], [9.251, 4.784, 9.883], [5.347, 9.362, 9.645], [9.904, 3.675, 14.024], [6.092, 4.233, 8.277], [7.196, 4.565, 18.333], [2.488, 2.455, 6.798], [8.942, 10.105, 8.158], [6.124, 3.7, 6.734], [1.508, 7.546, 6.019], [8.492, 1.073, 5.247], [7.051, 6.146, 12.123], [8.782, 0.138, 9.652], [8.056, 0.357, 14.122], [3.309, 4.565, 8.263], [6.03, 0.002, 5.146], [0.724, 1.404, 5.169], [0.192, 7.472, 12.321], [3.681, 2.807, 22.163], [5.431, 3.924, 22.444], [0.184, 5.334, 21.963], [5.424, 5.295, 23.913], [3.725, 5.239, 17.709], [7.565, 2.552, 19.034], [4.153, 7.235, 17.198], [7.184, 1.341, 23.554], [7.182, 0.084, 21.972], [3.748, 0.267, 18.936], [1.93, 0.045, 23.926], [1.547, 8.789, 15.211], [7.178, 8.058, 22.155], [3.387, 2.424, 17.705], [1.789, 9.346, 20.359], [0.468, 10.316, 17.95], [8.735, 7.807, 16.623], [3.434, 2.132, 19.66], [0.149, 0.084, 19.909], [7.13, 9.364, 19.14], [3.669, 5.335, 21.963], [7.52, 5.831, 19.798], [8.935, 3.923, 22.447], [8.928, 5.297, 23.914], [2.246, 3.994, 20.209], [3.2, 7.203, 19.163], [8.936, 0.045, 23.924], [5.432, 0.046, 23.927], [5.429, 9.176, 22.454], [3.875, 5.326, 19.718], [3.678, 0.083, 21.97], [9.371, 1.776, 19.388], [0.184, 2.808, 22.165], [3.675, 6.586, 23.548], [1.932, 3.925, 22.451], [0.303, 3.434, 19.422], [0.183, 0.085, 21.966], [0.177, 8.059, 22.158], [5.435, 2.488, 23.974], [1.924, 7.738, 23.978], [8.864, 4.133, 20.231], [5.582, 9.105, 20.442], [5.633, 6.23, 19.895], [3.682, 1.338, 23.554], [5.015, 3.496, 20.098], [8.903, 9.534, 20.221], [3.058, 9.981, 14.234], [1.934, 2.487, 23.981], [5.429, 7.735, 23.976], [7.782, 9.46, 17.152], [0.673, 4.726, 18.084], [7.176, 6.588, 23.543], [8.151, 7.393, 18.736], [7.174, 5.334, 21.959], [3.72, 8.988, 19.791], [8.929, 9.176, 22.45], [0.183, 1.336, 23.554], [2.908, 8.73, 16.711], [0.293, 10.031, 14.157], [7.388, 4.472, 16.224], [7.185, 2.809, 22.16], [8.925, 7.738, 23.975], [9.594, 0.856, 16.175], [5.24, 8.675, 18.018], [1.927, 9.176, 22.451], [3.677, 8.058, 22.164], [1.665, 0.631, 16.019], [7.493, 6.427, 16.207], [1.928, 5.296, 23.925], [8.932, 2.488, 23.981], [1.473, 1.679, 19.965], [0.177, 6.59, 23.548], [1.651, 1.313, 13.391], [5.278, 0.377, 15.204], [7.545, 2.537, 17.037], [4.241, 3.258, 12.0], [0.277, 4.385, 10.319], [3.126, 4.465, 14.932], [5.771, 4.323, 15.166], [0.17, 7.855, 16.258], [1.674, 7.267, 12.439], [6.685, 0.8, 18.894], [7.386, 0.694, 16.011], [2.011, 5.9, 11.757], [2.122, 3.919, 16.691], [3.825, 1.659, 13.332], [4.604, 6.688, 15.364], [2.483, 8.385, 11.726], [0.634, 2.346, 17.494], [8.879, 2.794, 13.118], [3.706, 0.321, 16.809], [0.393, 0.952, 16.896], [8.602, 7.459, 12.298], [8.72, 8.337, 14.322]]}, "structure_after_r2SCAN": {"cell_angstrom": [10.5, 10.5, 29.0], "elements": "O Si O O O Si Si Si Si O O Si O O O O Si O O O O O O Si O Si O O O O O Si O O O O Si O O Si O O Si O Si Si O O O Si Si Si Si O Si Si O Si O O O Si Si O O O O O O O O O O Hf O O O Hf Hf Hf O O O Hf O O O O Hf Hf Hf Hf O Hf Hf O O O O O Hf Hf O O O Hf Hf Hf O O O O O O O Hf O O O O O O O Hf O O Hf Hf Hf O O Hf O O O O Hf O O O O O O Hf Lu O O Lu O O O O P O Lu O Lu O O O O O Lu P Lu O", "tags": "1001110111111100000110001101011101111010101110000101000111010000011100012222111221212111111121221122212122212222111211122112121221112211221122121111111111111111111111", "positions_angstrom": [[3.02, 10.224, 9.652], [4.524, 10.298, 5.682], [1.972, 4.996, 6.228], [0.822, 8.675, 9.907], [4.475, 2.889, 10.005], [1.108, 4.59, 11.672], [3.104, 3.962, 6.798], [9.233, 9.907, 13.732], [5.574, 9.14, 11.206], [9.391, 6.527, 10.057], [5.122, 10.184, 12.353], [1.875, 9.67, 10.666], [10.475, 4.907, 12.808], [8.304, 4.005, 10.85], [4.598, 0.019, 7.32], [3.506, 0.895, 5.019], [0.924, 6.164, 6.693], [7.426, 4.479, 6.075], [9.435, 8.549, 8.392], [0.732, 3.045, 14.536], [9.331, 9.812, 12.068], [1.912, 10.171, 6.624], [0.801, 6.593, 8.262], [9.848, 1.529, 6.026], [9.031, 4.533, 14.998], [4.506, 5.395, 14.574], [3.828, 8.836, 5.458], [7.221, 9.164, 11.246], [4.62, 3.964, 6.131], [1.346, 0.378, 11.521], [4.959, 5.366, 10.38], [10.413, 7.571, 9.184], [3.237, 8.404, 7.976], [6.374, 3.33, 12.544], [4.659, 5.473, 12.904], [2.116, 7.364, 13.86], [4.44, 0.305, 13.704], [7.57, 10.186, 7.275], [7.601, 1.415, 11.399], [2.565, 8.672, 6.502], [2.051, 3.357, 12.005], [9.697, 3.078, 6.433], [7.788, 2.932, 11.984], [5.024, 7.698, 11.571], [5.522, 6.168, 11.692], [2.15, 1.126, 5.902], [9.974, 0.565, 7.339], [9.91, 5.659, 6.309], [6.497, 2.114, 6.662], [4.699, 4.233, 9.194], [7.138, 0.727, 6.092], [8.223, 10.5, 11.103], [8.919, 4.444, 6.781], [8.658, 4.427, 8.4], [4.135, 9.626, 8.605], [9.277, 4.806, 9.865], [5.371, 9.384, 9.608], [9.957, 3.798, 13.924], [6.092, 4.233, 8.277], [7.248, 4.742, 18.182], [2.488, 2.455, 6.798], [8.942, 10.105, 8.158], [6.124, 3.7, 6.734], [1.508, 7.546, 6.019], [8.492, 1.073, 5.247], [7.077, 6.206, 11.989], [8.786, 0.174, 9.627], [8.049, 0.412, 13.998], [3.309, 4.565, 8.263], [6.03, 0.002, 5.146], [0.724, 1.404, 5.169], [0.236, 7.574, 12.288], [3.756, 3.061, 21.971], [5.506, 4.178, 22.252], [0.259, 5.588, 21.77], [5.499, 5.549, 23.721], [3.764, 5.412, 17.512], [7.608, 2.743, 18.88], [4.196, 7.418, 17.053], [7.258, 1.595, 23.362], [7.256, 0.338, 21.78], [3.835, 0.45, 18.772], [2.005, 0.299, 23.734], [1.572, 8.885, 15.118], [7.253, 8.312, 21.962], [3.396, 2.601, 17.554], [1.864, 9.568, 20.165], [0.457, 10.495, 17.74], [8.761, 7.941, 16.482], [3.489, 2.297, 19.511], [0.209, 0.281, 19.716], [7.194, 9.55, 18.962], [3.744, 5.589, 21.77], [7.58, 6.027, 19.622], [9.009, 4.177, 22.255], [9.002, 5.552, 23.722], [2.307, 4.196, 20.042], [3.259, 7.36, 19.011], [9.011, 0.299, 23.732], [5.506, 0.3, 23.735], [5.503, 9.43, 22.262], [3.931, 5.482, 19.509], [3.753, 0.337, 21.778], [9.417, 1.975, 19.259], [0.258, 3.062, 21.973], [3.749, 6.84, 23.356], [2.006, 4.179, 22.258], [0.348, 3.633, 19.278], [0.258, 0.34, 21.774], [0.252, 8.314, 21.966], [5.51, 2.742, 23.781], [1.998, 7.992, 23.785], [8.937, 4.355, 20.064], [5.649, 9.326, 20.258], [5.688, 6.4, 19.689], [3.757, 1.592, 23.362], [5.091, 3.667, 19.898], [8.972, 9.737, 20.042], [3.068, 10.06, 14.127], [2.009, 2.742, 23.789], [5.504, 7.99, 23.784], [7.839, 9.622, 16.972], [0.697, 4.917, 17.933], [7.251, 6.842, 23.351], [8.198, 7.595, 18.579], [7.249, 5.588, 21.766], [3.786, 9.156, 19.613], [9.004, 9.43, 22.258], [0.258, 1.591, 23.362], [2.921, 8.912, 16.622], [0.297, 10.125, 14.091], [7.391, 4.634, 16.086], [7.26, 3.063, 21.968], [8.999, 7.992, 23.782], [9.61, 1.101, 15.982], [5.302, 8.835, 17.86], [2.002, 9.43, 22.259], [3.751, 8.313, 21.971], [1.682, 0.843, 15.846], [7.484, 6.584, 16.096], [2.003, 5.55, 23.732], [9.007, 2.742, 23.788], [1.535, 1.873, 19.786], [0.252, 6.844, 23.355], [1.648, 1.433, 13.321], [5.296, 0.478, 15.108], [7.6, 2.723, 16.886], [4.327, 3.362, 12.025], [0.321, 4.414, 10.24], [3.12, 4.644, 14.772], [5.726, 4.469, 15.124], [0.202, 7.947, 16.147], [1.713, 7.35, 12.388], [6.757, 0.982, 18.687], [7.408, 0.863, 15.888], [2.041, 6.0, 11.665], [2.117, 4.075, 16.522], [3.827, 1.749, 13.292], [4.625, 6.883, 15.204], [2.514, 8.474, 11.679], [0.653, 2.521, 17.358], [9.045, 2.784, 13.025], [3.702, 0.526, 16.662], [0.402, 1.156, 16.716], [8.641, 7.49, 12.232], [8.738, 8.413, 14.242]]}, "run_times": ["melt and quench of 2 cells with the learned potential PET-MAD, 64 runs (166 atoms): 4,031 to 7,036 s each on 4 vCPUs (AMD EPYC).", "r²SCAN relaxation, 126 runs (166 atoms): 109 to 1,159 s each on 16 vCPUs (AMD EPYC, Intel Xeon).", "HSE06 single point, 4 runs (166 atoms): 487 to 1,197 s each on 16 vCPUs (AMD EPYC, Intel Xeon)."]}